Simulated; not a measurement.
{"property": "core-level binding energies and their shifts (XPS)", "surface": "AlN(0001), with three F for every four top Al atoms", "species": "H2O (water), adsorbed whole. Its O is bonded to 1 Al of the surface. It donates 2 hydrogen bonds. Within the slab 3 Al–F bonds opened.", "structure_from": "r²SCAN+rVV10 in our DFT code relaxed it, after a search with a learned potential. It's the lowest structure found in which the adsorbate stays whole, and its reactions, which may lead lower, weren't searched for. In that functional it lies at -2.35 eV from the clean slab and the free adsorbate.", "series": ["Core levels after adsorption of the hydrides of C, N, O and F on AlN(0001), with three F for every four top Al atoms, changing the element", "Core levels after adsorption of water and the alcohols, ROH, on AlN(0001), with three F for every four top Al atoms, changing the group R", "Core levels after adsorption of H2O on F-ended (0001) faces of semiconductors, changing the compound", "Core levels after adsorption of H2O on AlN(0001), changing how the surface is ended"], "slab": "The slab was cut from the bulk crystal, with 4 bilayers, and H on three in four of the back's N atoms, which fills its bands. The lowest 2 bilayers and those H are held. The top's arrangement is the lowest in DFT of several that annealing with the learned potential PET-MAD-S proposed. Here its cell has 48 N, 48 Al, 11 H, 9 F and O in all, on 1.00 nm², which makes 1.00 of the added species per nm². The slab is undoped, so the field of the crystal's spontaneous polarisation isn't screened by carriers. Its lowest empty level lies at its back, which narrows its gap and can take an adsorbate's electron. In the pattern that was calculated for this cell, two F in three lean into uneven bridges.", "definition": "A binding energy is the energy that takes one electron out of that atom's core shell, with the other electrons relaxed and the nuclei held, as in the main line of an X-ray photoelectron spectrum (XPS). It counts from the clean face's vacuum level, with the substrate's own lines held where they are on the clean face, as spectra are aligned in practice. A measured spectrum counts from the sample's Fermi level, and so lies several eV lower, so it's the distances between the lines here, the substrate's included, that compare with one. A shift is this line less the other, so that a positive one is a higher binding energy. Its initial-state part is the change in the depth of the shell's Kohn–Sham level without a hole, and its final-state part is the rest, which is negative where the hole is better screened. Satellites, multiplets and vibrations are left out.", "method": "Plane-wave PAW DFT in VASP 6.6.1, in r²SCAN, HSE06 and PBEsol, all on that one structure, with a cutoff of 450 eV, real-space projectors, Gaussian smearing of 0.05 eV, the Γ point, and the Coulomb kernel cut off across the vacuum. The PAW files are N_GW, Al_GW, H, F and O. Each energy is the difference of two self-consistent total energies, with and without the hole (ΔSCF). The hole is spherical and has no spin, and the rest of the core is frozen. The runs have no spin. The electron leaves the slab. Our own classical correction turns the thin slab, with a hole in every cell, into a thick solid with one hole. It treats the hole as a charge in a layered dielectric (after Komsa and Pasquarello, Phys. Rev. Lett. 110, 095505, 2013), whose permittivity is the slab's own answer to a field in r²SCAN. With a hole the bands' fillings are held, with few or no empty bands, so VASP's warnings of too few bands and of their order are expected. The energy is minimised until a step gains under 3 meV, or for at most 16 steps (twice, if those still gain over 30), in PBEsol from the ground state's orbitals, and then in each other functional from the last one's. That aims at the state which grows out of the ground state, though where the hole pulls an empty level down, electrons can drift into it. Charges are Bader's, from critic2, and count the hole's own. They're only a rough guide to a shift, since a hole makes its atom's basin swell, and the border between two atoms of one element moves easily. So a species' gain of Bader electrons overstates what the hole draws from the slab, most of all where its atom is bonded to the surface. A bond here is a distance within about 0.4 Å of the sum of two covalent radii.", "scale": "The calculation gives only differences, so each functional is made to match one measured line of each element, which no shift depends on: O 1s at 539.9 eV in H2O gas (as given by Ozaki et al., 2016); Al 2p3/2 at 72.7 eV from the Fermi level in aluminium (as given by Preobrajenski et al., 2021), with HSE06 made to match r²SCAN on AlCl3 gas instead; F 1s at 694.31 eV in HF gas (as given by Beach, 1985); N 1s at 405.52 eV in NH3 gas (as given by Jana and Herbert, 2023). ", "known_errors": "Our lab check was on OH, water and small molecules on oxides, half of them on TiO₂. r²SCAN missed 14 measured shifts between two lines of one element in one sample by 0.30 eV on average, or 11% of their mean size (HSE06 by 0.31 eV and PBEsol by 0.29 eV), and by 1.1 at most, and had the right sign in 14 of the 14 of 0.2 eV or more. It missed 4 distances between lines of unlike elements by 0.34 eV on average, or 0.16% (HSE06 by 0.26 eV and PBEsol by 0.53 eV), and by 0.5 at most. That met our own marks. It had no case like this one, with such a species on this sort of substrate, so these values' errors may be larger. The scale of Al is set in a metallic crystal, and carries over to other materials less well. On such scales r²SCAN's binding energies of gases were off from measurements by -0.1 to +0.1 eV for Sn, -1.2 to -0.3 eV for Ti, -1.1 to -0.3 eV for Cr, +0.3 to +0.4 eV for Fe and +0.2 to +0.9 eV for Co (at most 0.3%), and no other element was tested. A distance between such a line and another element's has that error too, and shifts between like compounds should be surer. On the molecules by which we chose the PAW files, r²SCAN's shifts differed on average from those of all-electron PySCF, whose whole core relaxes, by 0.03 eV for O (2%; 8 molecules; 0.05 eV in the final-state part alone), 0.15 eV for Al (6%; 6 molecules; 0.09 eV in the final-state part alone), 0.03 eV for F (3%; 8 molecules; 0.01 eV in the final-state part alone) and 0.04 eV for N (1%; 8 molecules; 0.02 eV in the final-state part alone). In tests on a few insulators and semiconductors, a line moved by 0.03 eV on average and 0.16 at most with the holes twice as far apart, at the same coverage (21 holes, in PBEsol); by 0.03 eV on average and 0.10 at most with a thicker slab (9 holes, in PBEsol); by 0.01 eV on average and 0.08 at most with a finer k-mesh (15 holes, in PBEsol); by 0.03 eV on average and 0.13 at most with a cutoff of 600 eV and exact projectors (9 holes, in r²SCAN). Between our thin slabs of one compound, the distance of the substrate's own lines from each other varies by up to about 0.4 eV (0.7 in SrTiO₃). No shift of a surface species from a free molecule was checked against measurements, and such a one also has the error of the face's vacuum level. The lines are for this coverage, and include the field of the species in the other cells. In three PBEsol tests outside metals, a quarter of the coverage moved a line by 0.14 to 0.37 eV, or 14 to 27% of the species' change to the vacuum level. A line also depends on its structure: bonds 0.02 Å shorter moved one molecule's Hf 4f by 0.22 eV.", "substrate": {"about": "Its own lines are of a hole on one atom near the clean slab's middle, which is only 5 Å under its outermost atoms, moved by their initial-state shifts to the mean of that element's atoms there.", "doubt": "This polar slab has a field of its own, which tilted the inner levels by about 0.38 eV a bilayer in a PBEsol test of one ending. That lowers the top's lines against the substrate's own by roughly 0.55 eV, which isn't taken out, and can be most of a shift.", "binding_energy_eV": {"Al 2p3/2": {"r²SCAN": 80.04, "HSE06": 80.06, "PBEsol": 79.88}, "N 1s": {"r²SCAN": 403.33, "HSE06": 403.48, "PBEsol": 403.47}}, "standard_deviation_of_those_atoms'_levels_in_r²SCAN_eV": {"Al": 0.25, "N": 0.09}, "electronic_permittivity_in_the_slab's_middle_in_r²SCAN": 4.3, "change_of_the_vacuum_level_from_the_clean_face's_in_r²SCAN_eV": 0.22}, "lines": [{"line": "O 1s", "atom": "O1", "which_is": "O in H2O, bonded to 2 H, and to Al of the surface", "atoms_like_it_with_itself": 1, "bond_lengths_ang": {"H": [0.98, 0.99], "surface Al": [1.85]}, "hydrogen_bonds": ["donated to F, 1.85 Å from the H", "donated to F, 1.74 Å from the H"], "height_over_the_clean_face's_outermost_heavy_atom_ang": 0.1, "binding_energy_eV": {"r²SCAN": 540.54, "HSE06": 540.56, "PBEsol": 540.39}, "shifts": [{"from": "free H2O's O bonded to 2 H", "eV": {"r²SCAN": 0.64, "HSE06": 0.66, "PBEsol": 0.49}, "initial-state_part_in_r²SCAN_eV": 2.74, "final-state_part_in_r²SCAN_eV": -2.1}], "in_r²SCAN": {"bader_charge_without_and_with_the_hole_e": [-1.44, -0.9], "species'_gain_of_bader_electrons_with_the_hole": 0.18, "correction_for_the_hole's_images_already_included_eV": 3.26}}, {"line": "Al 2p3/2", "atom": "Al2", "which_is": "surface Al bonded to 3 N, and to O of the species", "atoms_like_it_with_itself": 1, "bond_lengths_ang": {"N": [1.88, 1.88, 1.89], "species O": [1.85]}, "height_over_the_clean_face's_outermost_heavy_atom_ang": -1.8, "binding_energy_eV": {"r²SCAN": 80.33, "HSE06": 80.36, "PBEsol": 80.15}, "shifts": [{"from": "the substrate's own line", "eV": {"r²SCAN": 0.29, "HSE06": 0.3, "PBEsol": 0.27}, "initial-state_part_in_r²SCAN_eV": -0.04, "final-state_part_in_r²SCAN_eV": 0.33}], "in_r²SCAN": {"bader_charge_without_and_with_the_hole_e": [2.42, 2.75], "correction_for_the_hole's_images_already_included_eV": 2.97}}, {"line": "F 1s", "atom": "F3", "which_is": "surface F bonded to Al", "atoms_like_it_with_itself": 3, "bond_lengths_ang": {"Al": [1.68]}, "height_over_the_clean_face's_outermost_heavy_atom_ang": -0.2, "binding_energy_eV": {"r²SCAN": 690.85, "HSE06": 690.79, "PBEsol": 690.79}, "in_r²SCAN": {"bader_charge_without_and_with_the_hole_e": [-0.87, -0.01], "range_of_the_like_atoms'_initial-state_shifts_from_this_one_eV": [-0.12, 0.11], "correction_for_the_hole's_images_already_included_eV": 3.18}}, {"line": "Al 2p3/2", "atom": "Al4", "which_is": "surface Al bonded to 3 N and F", "atoms_like_it_with_itself": 1, "bond_lengths_ang": {"N": [1.86, 1.88, 1.94], "F": [1.92]}, "height_over_the_clean_face's_outermost_heavy_atom_ang": -1.8, "binding_energy_eV": {"r²SCAN": 81.04, "HSE06": 81.09, "PBEsol": 80.83}, "shifts": [{"from": "the substrate's own line", "eV": {"r²SCAN": 1.0, "HSE06": 1.04, "PBEsol": 0.95}, "initial-state_part_in_r²SCAN_eV": 0.72, "final-state_part_in_r²SCAN_eV": 0.28}], "in_r²SCAN": {"bader_charge_without_and_with_the_hole_e": [2.42, 2.67], "correction_for_the_hole's_images_already_included_eV": 2.92}}], "agreement_of_the_functionals": {"shifts_whose_sign_they_agree_on": 3, "shifts_whose_sign_they_disagree_on": 0, "their_mean_span": "0.10 eV, or 15% of the shifts' mean size"}, "clean_face's_top_atoms'_binding_energies_in_r²SCAN_eV": ["F bonded to Al, 0.0 Å deep: 690.78", "Al bonded to 3 N and 2 F, 1.7 Å deep: 81.33", "F bonded to 2 Al, 0.5 Å deep: 692.13", "Al bonded to F and 3 N, 1.7 Å deep: 80.08", "Al bonded to F and 3 N, 1.8 Å deep: 80.69"], "structure": {"about": "In Å, with z along the outward normal. The atoms with lines are numbered, and the rest of the species and the slab's nearest atoms follow.", "cell_ang": [[10.752, 0.0, 0.0], [-5.376, 9.311, 0.0], [0.0, 0.0, 22.0]], "atoms": ["O1 0.00 0.00 0.00", "Al2 -0.27 -0.12 -1.83", "F3 2.59 1.50 -0.22", "Al4 5.14 2.77 -1.84", "H 0.85 -0.38 0.32", "H -0.13 0.92 0.33", "Al 2.41 1.40 -1.89", "F -0.27 2.60 -0.11", "F 2.25 -1.50 -0.10", "N 4.15 1.37 -2.56", "N 6.94 2.95 -2.37", "N -1.13 1.43 -2.45", "N 1.52 -0.16 -2.44", "N -1.21 -1.68 -2.32", "F 5.52 1.38 -0.57", "N 4.20 4.41 -2.25", "F -2.61 0.79 -0.24", "Al 5.17 -0.02 -1.83", "N 1.51 2.95 -2.46", "Al -0.25 2.97 -1.76", "Al 2.43 -1.69 -1.77", "Al 6.93 2.97 -4.27", "Al -1.17 -1.69 -4.26", "Al -2.90 1.37 -1.79", "Al 4.20 1.40 -4.39", "Al -1.15 1.42 -4.30", "Al 1.53 -0.15 -4.31", "N 5.13 2.97 -4.90", "N -0.27 -0.15 -4.91", "Al 4.22 4.49 -4.23"]}, "run_times": ["the ground state of a slab in VASP, in PBEsol and then r²SCAN and then HSE06, with its answer to a field (117 atoms): 836 s on 16 vCPUs (AMD EPYC).", "a core hole of a slab in VASP, in PBEsol and then r²SCAN and then HSE06, 4 runs (117 atoms): 377 to 675 s each on 16 vCPUs (AMD EPYC)."]}